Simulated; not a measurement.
{"formula": "Zn2TcBr8", "space_group": "C2/m", "property": "effective masses", "method": {"name": "r²SCAN+rVV10 without spin–orbit coupling or phonons, as the bare bands' conductivity masses, averaged over each edge's carriers at 300 K", "program": "The DFT code and BoltzTraP2 26.3.1"}, "notes": ["A carrier's mass is the harmonic mean over directions.", "The distance to the next band is the least at one k-point, among the states within 0.1 eV of the edge.", "The masses are averaged over magnetic domains.", "The moments are held in their order, which a real crystal may have lost at 300 K. Another order, even of nearly the same energy, can halve or double a heavy mass.", "Values are capped at 50 mₑ. A heavier mass is only rough, and the interpolation's noise can make it far too light.", "The remaining notes are on the crystal's structure and ground state.", "Without a U, the gap in r²SCAN+rVV10 of a compound with moments on an open d shell can be several times too narrow.", "r²SCAN+rVV10 can choose the wrong magnetic order, or give one to a crystal that really has none."], "caution": "Some of these results are doubtful; see the notes after them.", "structure": {"cell": {"a": 13.535, "b": 7.512, "c": 6.252, "beta": 89.66}, "sites": [["Zn", "4i", 0.169, 0, 0.4127], ["Tc", "2a", 0, 0, 0], ["Br", "4i", 0.1643, 0, 0.8028], ["Br", "4i", 0.3333, 0, 0.3196], ["Br", "8j", 0.0685, 0.2369, 0.2435]], "relaxed_in": "r²SCAN+rVV10", "starting_structure": "a calculated one from the Alexandria database"}, "values": {"electron_mass_mₑ": 24, "electron_masses_by_direction_mₑ": {"at 4° from a": 13, "along b": 30, "at 4° from the normal to the ab plane": "over 50"}, "electron_density_of_states_mass_mₑ": 11, "effective_density_of_conduction_states_at_300_K_per_cm3": 9.4e+20, "distance_to_the_next_conduction_band_of_its_spin_eV": 0.04, "hole_mass_mₑ": 2.4, "hole_masses_by_direction_mₑ": {"along b": 1.1, "at 17° from [101]": 5.4, "at 23° from [10−1]": 9.2}, "hole_density_of_states_mass_mₑ": 4.0, "effective_density_of_valence_states_at_300_K_per_cm3": 2e+20, "distance_to_the_next_valence_band_of_its_spin_eV": 0.01}, "ground_state": {"method": "r²SCAN+rVV10", "program": "dft", "energy_above_hull_meV_per_atom": 62, "magnetic_order": "antiferromagnetic"}, "notes_on_the_results": {"notes": ["Electrons: 13.2 mₑ at 4° from a, 30.5 along b and 70 at 4° from the normal to the ab plane, with a harmonic mean of 24.4. Their density-of-states mass, with all bands and valleys, is 11.2 mₑ. At the edge's own wavevector, the next band of its spin lies 0.18 eV higher. Among the states within 0.1 eV of the edge, that vertical distance falls to about 0.04 eV.", "The magnetic cell is twice as large as the crystal's primitive cell. That folds the bands, so the next band can be the same one, brought from another wavevector."], "on_the_method": {"known_error": "We have no test on magnets or on bands as narrow as its electrons', whose masses depend strongly on the functional, and whose real carriers often hop as small polarons."}}, "run_times": {"this_property": ["r²SCAN+rVV10 single point with band energies, 6 runs (22 atoms, 64 k-points, spin-polarised): from 22 s (bands at 62 k-points) to 6.6 min (bands at 266 k-points) on 16 vCPUs, summing to 18 min.", "BoltzTraP2, band interpolation and Boltzmann transport (22 atoms, 22 bands, 589 irreducible k-points): 13 s on 4 vCPUs (AMD EPYC).", "Together these used 4.7 vCPU-hours."]}}